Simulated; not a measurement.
{"formula": "Zn2InSbO6", "space_group": "R3", "property": "spontaneous polarisation and its reversal", "method": {"name": "r²SCAN, by the Berry phase along a path from a relaxed non-polar structure, at 0 K", "program": "The DFT code, with our own scripts for that structure, the path, the branch and the barrier", "known_error": "In our tests on 22 ferroelectric phases, the polarisation at 0 K was typically 28% from the one measured at finite temperature and usually too high, by half or more in all five with barriers under 5 meV per atom. At worst it was 6.6 times the measured one in SrBi₂Ta₂O₉ and 3.5 times in Sn₂P₂S₆, or 1.9 and 2.3 times other published values, which we took up only after seeing those misses. No measurement tests the barrier or the field."}, "notes": ["The polarisation is the change from the reference, a non-polar structure halfway to the reversed crystal, on the one branch that the Berry phase follows over 6 points of a path from there to the crystal, which are interpolated and not relaxed. It is the charge that this route carries, and one that moves other atoms, or turns whole molecules, can give another size or the opposite sign.", "The reference was relaxed with its symmetry held, and is given with its own axes, origin and order of sites.", "The shifts of the crystal's sites run from the reference to the crystal, and are measured from the mean of the O atoms.", "The reference is the top of the path. Another route could be easier.", "The ideal field comes from the path's steepest slope of the energy against the polarisation, with the whole crystal turning over at once. Real crystals switch at far lower fields, by moving the walls between domains, if they don't break down first.", "Of four far references that were found, DFT was given only the two that a learned potential, PET-OMat, chose after relaxing each itself. No value here is the potential's.", "References were sought only in the crystal's primitive cell. An antipolar order that needs a larger cell wasn't tried, and could lie far lower, even below the crystal.", "The values leave out spin–orbit coupling.", "The remaining notes are on the crystal's structure and ground state.", "The gap of an oxide of Zn, Cd, In or tetravalent Sn in r²SCAN is often half the real one."], "caution": "Some of these results are doubtful; see the notes after them.", "structure": {"cell": {"a": 5.281, "c": 14.074}, "sites": [["Zn", "3a", 0, 0, 0], ["Zn", "3a", 0, 0, 0.4951], ["In", "3a", 0, 0, 0.218], ["Sb", "3a", 0, 0, 0.7113], ["O", "9b", 0.0022, 0.7089, 0.6197], ["O", "9b", 0.0271, 0.339, 0.7808]], "relaxed_in": "r²SCAN", "starting_structure": "a calculated one, made by putting other elements into a structure from the Materials Project or the Crystallography Open Database and relaxing it with the learned potential PET-OMat"}, "values": {"spontaneous_polarisation_μC_per_cm2": 55.8, "switching_barrier_upper_bound_meV_per_atom": 19.1, "polar_well_depth_upper_bound_meV_per_atom": 19.1, "ideal_switching_field_upper_bound_MV_per_cm": 7.6, "its_components_along_the_axes_μC_per_cm2": {"c": 55.8}, "quanta_between_branches_μC_per_cm2": {"c": 199}, "shifts_along_the_polarisation_Å": {"Zn1": 0.66, "Zn2": 0.67, "In": 0.25, "Sb": 0.15, "O1": 0.0, "O2": 0.0}, "reference_band_gap_eV": 1.95, "reference_energy_above_the_crystal_meV_per_atom": 19.1, "reference_structure": {"space_group": "R-3", "cell": {"a": 5.321, "c": 14.106}, "sites": [["Zn", "6c", 0, 0, 0.2475], ["In", "3a", 0, 0, 0], ["Sb", "3b", 0, 0, 0.5], ["O", "18f", 0.0167, 0.3149, 0.5804]]}}, "ground_state": {"method": "r²SCAN", "program": "dft", "energy_above_hull_meV_per_atom": 13, "magnetic_order": "none"}, "notes_on_the_results": {"notes": ["The path has a gap at every point that was calculated.", "Another reference, in space group R32, lies 346 meV per atom above the crystal. It gives no polarisation, since it has no gap, or one under 0.15 eV, in r²SCAN (whose gaps are usually too narrow).", "The search went on to far references, which take a large shear, or a shift of over 1.2 Å for some atom or 0.56 Å as a root mean square. Their paths' values are printed only for comparison, since a real crystal may well not switch by so long a route.", "A far one, in space group P-1, lies 328 meV per atom above the crystal. Its unrelaxed path's barrier is 811 meV per atom, and it carries 10.6 μC/cm².", "A far one, in space group R32, lies 261 meV per atom above the crystal. It gives no polarisation, since a point on the way to it couldn't be calculated."]}, "run_times": {"this_property": ["r²SCAN relaxation, 4 runs (10 atoms): from 10 s (98 k-points, 5 steps) to 21 s (108 k-points, 11 steps) on 4 vCPUs (Intel Xeon), summing to 67 s.", "r²SCAN relaxation, 3 runs (10 atoms): from 4 s (80 k-points, 2 steps) to 18 s (100 k-points, 13 steps) on 16 vCPUs, summing to 29 s.", "r²SCAN single point, 3 runs (10 atoms): from 13 s (7×7×7 k-mesh) to 21 s (9×9×9 k-mesh) on 4 vCPUs (Intel Xeon), summing to 47 s.", "r²SCAN single point (10 atoms, 336 k-points): 12 s on 16 vCPUs (Intel Xeon).", "r²SCAN single point with band energies, 6 runs (10 atoms): from 6 s (98 k-points, bands at 3 k-points) to 23 s (200 k-points, bands at 112 k-points) on 4 vCPUs (Intel Xeon), summing to 76 s.", "r²SCAN single point with band energies, 3 runs (10 atoms): from 9 s (7×7×7 k-mesh, bands at 190 k-points) to 24 s (7×7×7 k-mesh, bands at 688 k-points) on 16 vCPUs (Intel Xeon), summing to 47 s.", "r²SCAN single point with Berry-phase polarisation, 11 runs (10 atoms): from 15 s (7×7×7 k-mesh) to 44 s (9×9×9 k-mesh) on 4 vCPUs (Intel Xeon), summing to 4.6 min.", "r²SCAN single point with Berry-phase polarisation, 9 runs (10 atoms, 7×7×7 k-mesh): 12 to 18 s each on 16 vCPUs (Intel Xeon), summing to 2.2 min.", "The learned potential PET-OMat, screening of polarisation-switching paths (10 atoms, 4 paths): 24 s on 4 vCPUs (AMD EPYC).", "r²SCAN single point with Berry-phase polarisation, stopped by an error, 2 runs (10 atoms, 9×9×9 k-mesh): 11 to 18 s each on 16 vCPUs.", "Together these used 99 vCPU-minutes."]}}